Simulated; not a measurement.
{"formula": "LaFeRhSi2", "space_group": "I-4m2", "property": "electric field gradients and quadrupole couplings", "method": {"name": "r²SCAN", "program": "dft", "known_error": "In our tests on 74 crystals, none a known magnet or with a U, 83 quadrupole couplings lay typically 10% from the measured ones, but small ones can be far off, and in four salts with nearly degenerate d orbitals Fe's Mössbauer splittings were mostly 1.6 to 3 times too large."}, "notes": ["The gradients are for atoms at rest. Vzz is the tensor's principal value of largest size. A coupling is the size of eQVzz/h, for the isotope's tabulated quadrupole moment Q (Stone, IAEA, INDC(NDS)-0833, 2021).", "The remaining notes are on the crystal's structure and ground state.", "r²SCAN puts the magnetic metals Cr, Fe and Co too low in energy beside many of their compounds, so one that has been made can seem unstable, most of all where that element is among its competing phases.", "r²SCAN can give a metal moments that are too large, or that the real one lacks, and can choose the wrong order."], "caution": "Some of these results are doubtful; see the notes after them.", "values": {"sites": {"La": {"Vzz_1e21_V_per_m2": -7.58, "asymmetry": 0.06, "Vzz_axis": "along c", "isotope": "139La", "quadrupole_coupling_size_MHz": 37.7, "highest_NQR_line_MHz": 8.08}, "Fe": {"Vzz_1e21_V_per_m2": 2.05, "asymmetry": 0.45}, "Rh": {"Vzz_1e21_V_per_m2": 0.65, "asymmetry": 0.49}, "Si": {"Vzz_1e21_V_per_m2": 3.06, "asymmetry": 0.4}}}, "structure": {"cell": {"a": 4.121, "c": 10.161}, "sites": [["La", "2a", 0, 0, 0], ["Fe", "2c", 0, 0.5, 0.25], ["Rh", "2d", 0, 0.5, 0.75], ["Si", "4e", 0, 0, 0.3664]], "relaxed_in": "r²SCAN", "starting_structure": "a calculated one from the Materials Project"}, "ground_state": {"method": "r²SCAN", "program": "dft", "energy_above_hull_meV_per_atom": 42, "magnetic_order": "antiferromagnetic"}, "notes_on_the_results": {"notes": ["At Fe, Rh and Si, a coarser mesh of k-points may change the gradient by up to a quarter, or by 0.04 × 10²¹ V/m² where it is small.", "The gradients are those of the magnetic state, whose order, uneven filling of the orbitals or slight distortion can give a site a gradient or an asymmetry that the structure's symmetry forbids. Where it makes a site's atoms differ, the largest is given. Vzz runs from +2.87 to +3.06 at Si. An NQR line leaves out the hyperfine field of that order, which would split it."]}, "run_times": {"this_property": ["r²SCAN single point with electric field gradients, 2 runs (10 atoms, spin-polarised): 86 s (1,152 k-points) and 2.8 min (2,304 k-points) on 16 vCPUs (AMD EPYC)."]}}